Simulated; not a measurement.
{"formula": "Sc4CoAl3", "space_group": "P4/mmm", "property": "magnetic ground state among collinear orders", "method": {"name": "r²SCAN", "program": "dft", "known_error": "On metals of V to Ni other than oxides and halides in our tests, it told rightly whether a magnet has a net moment or is an antiferromagnet in 82 of 96, made strong magnets' net moments 14% too large on average, and gave moments to 13 of 22 that have no magnetic order. Its competing phases and elements may have used any of our builds. Put on one zero, their energies agreed within 0.13 meV per atom in nine of ten, but about one magnetic run in fifty ended in another state."}, "notes": ["The moments are spins alone, and a site's is that within a sphere whose radius is about 0.4 of its atom's shortest bond.", "A label such as Sc1 counts that element's sites, in the structure's order.", "The polarisation is averaged over about 0.1 eV.", "Moments that are too large can reverse the polarisation's sign, as they do in iron.", "In our tests r²SCAN made most magnetic metals' net moments too large, a few by over half. A weak moment can be several times too large, and even a large one may not be real."], "caution": "Some of these results are doubtful; see the notes after them.", "values": {"magnetic_order": "ferromagnetic", "kind_of_order_is_decided_in_this_method": false, "net_moment_μB_per_formula_unit": 0.71, "magnetisation_T": 0.056, "site_moments_μB": {"Sc1": -0.15, "Sc2": -0.04, "Co": 1.47}, "spin_polarisation_at_fermi_level_percent": 24, "list_of_orders": [{"order": "spins opposed in none of the Co–Co pairs at 3.25 Å and all at 13.90 Å", "energy_meV_per_magnetic_atom": -4.2}, {"order": "parallel spins", "energy_meV_per_magnetic_atom": 0}, {"order": "spins opposed in none of the Co–Co pairs at 3.25 Å and half at 13.90 Å", "energy_meV_per_magnetic_atom": 1.4}, {"order": "spins opposed in 1/4 of the Co–Co pairs at 3.25 Å and none at 13.90 Å", "energy_meV_per_magnetic_atom": 83}, {"order": "spins opposed in all of the Co–Co pairs at 3.25 Å and none at 13.90 Å", "energy_meV_per_magnetic_atom": 196}]}, "structure": {"cell": {"a": 3.28, "c": 13.658}, "sites": [["Sc", "2g", 0, 0, 0.1091], ["Sc", "2g", 0, 0, 0.3692], ["Co", "1c", 0.5, 0.5, 0], ["Al", "1d", 0.5, 0.5, 0.5], ["Al", "2h", 0.5, 0.5, 0.2392]], "relaxed_in": "r²SCAN", "starting_structure": "a calculated one from the Alexandria database"}, "ground_state": {"method": "r²SCAN", "program": "dft", "energy_above_hull_meV_per_atom": 0}, "notes_on_the_results": {"notes": ["By their coarse meshes of k-points, the list's energies can be several meV off.", "The magnetic order is undecided, since the lowest states are too close to rank with confidence. One of them has opposed spins and no net moment, and the values are for another.", "This is the lowest state found from ten collinear starts. The list's distances and energies, per Co, are from rougher runs with fewer k-points, on the structure to which parallel spins first relaxed. With the full k-points, and relaxed only where that promised a gain, the best other state lies 0.1 meV per Co higher. The list leaves out further states, from +115 up."]}}